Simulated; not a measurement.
{"material": "amorphous SiO₂/largely crystalline HfO₂ with an oxide layer of 50% Nb and 50% W", "family": "dipole layers between amorphous silica and largely crystalline hafnia", "design": {"dopant": "W", "codopant": "Nb", "share": 50}, "added_cations_1e14_per_cm2": {"Nb": 3.63, "W": 3.63}, "method": "Learned potentials made this structure. NEP89 quenched the two films, and PET-MAD relaxed them, and then, with every mass set to 25 u, melted the middle of the stack at 5000 K, held it at 3200 K for 4.5 ps, cooled it to 1400 K in 9 ps and then to 100 K, and relaxed it. r²SCAN at 500 eV (PAW, Γ point, dipole correction) then relaxed it for up to 12 steps, towards 0.12 eV/Å. Atoms tagged 0 stayed where the potentials put them, and those tagged 2 moved as one body. The undoped stacks' and crystalline oxides' values were calculated beforehand in the DFT code, with the same PAW files. A threshold shift is the vacuum step of a blank, which is the same stack with a layer of HfO₂, less this stack's.", "check_against_measurements": "This method missed its check: for six elements, differences between mean shifts were 0.32 V off, where 0.25 was allowed and predicting no change gives 0.44. That supports a large change's direction, and not its size. The other quantities are unchecked. No measured shift was compared for Nb. No measured shift was compared for W.", "limits": "There is no silicon channel, gate metal or fixed charge, and the layer was put at the interface by hand. The potentials have no explicit long-range electrostatics. PET-MAD's energies favour large dipoles more than r²SCAN's do, so it probably exaggerates differences between layers. The slab's free faces can set its gap. The melt's height is fixed by an assumed volume for each oxide, which the added thickness mostly repeats.", "note": "This is one small glass. Its step scatters from glass to glass by 0.6 to 1.2 V, depending on the layer, so only the mean of many is a prediction. A state's shares are as the DFT code divides it among the atoms, and another division would give other shares.", "zero_of_the_shifts": "The blank only adds HfO₂ to HfO₂, which should shift nothing, yet its vacuum step lies 0.26 ± 0.05 V from that of the stack with no layer, for an unknown cause. So the zero of these shifts is unsure by about that much, and those from the blank were mostly more negative than the measured ones. This layer's mean shift is negative from the blank and positive from the stack with no layer, so the calculation doesn't show which way it moves a threshold.", "threshold_shift_of_all_cells_V": {"mean": -0.251, "standard_error": 0.067, "cells": 125, "mean_from_the_stack_with_no_layer": 0.015}, "r2SCAN": {"vacuum_step_hafnia_less_silica_eV": -0.87, "slab_gap_eV": 2.242, "highest_filled_state_shares": {"O": 0.95, "Si": 0.0, "Hf": 0.05, "Nb": 0.0, "W": 0.0}, "lowest_empty_state_shares": {"O": 0.36, "Si": 0.0, "Hf": 0.02, "Nb": 0.19, "W": 0.43}, "threshold_shift_V": -0.988, "largest_force_left_eV_per_angstrom": 0.12, "dopants": {"Nb": {"effective_coordination_number": 4.93, "oxygen_bond_angstrom": 1.931, "share_of_its_oxygens_on_Si": 0.05, "share_of_its_oxygens_on_Hf": 0.68}, "W": {"effective_coordination_number": 4.71, "oxygen_bond_angstrom": 1.844, "share_of_its_oxygens_on_Si": 0.17, "share_of_its_oxygens_on_Hf": 0.44}}, "Si_O_Si_bridges": 46, "oxygens_on_one_Si": 4, "O_O_bonds": 0}, "structure_from_the_learned_potentials": {"cell_angstrom": [10.5, 10.5, 30.0], "elements": "O O Si O Si O O O O O Si Si O O O O O O O Si O O Si O O O O O Si O O O O Si O Si O Si O O Si O O O Si O O O Si O Si Si Si Si Si O O O O O O O O O Si Si Si Si O Si O Si Hf O O O Hf Hf O O O O O O Hf Hf O O O O O O O O O O O O O O O Hf Hf O O Hf Hf O O Hf Hf O O O Hf O O Hf Hf Hf O Hf O O O O O Hf O O Hf Hf O Hf O O O O Hf Hf O O Hf Hf Nb O W O O O O O O O O O O W O O O Nb O O Nb O O Nb O O O W O W", "tags": "000100110111100000111011001101010000010101100100101111111100111110000000112212212121222121111221222222112111122221221122112121122211211112121112111111111111111111111111111111", "positions_angstrom": [[3.497, 2.172, 6.152], [4.709, 10.22, 8.479], [0.591, 2.062, 8.514], [7.405, 2.558, 9.036], [2.102, 1.363, 6.162], [1.678, 7.81, 5.055], [0.79, 1.967, 10.111], [3.654, 3.932, 12.093], [9.574, 1.588, 8.171], [8.464, 0.74, 10.514], [6.974, 3.986, 9.595], [9.305, 5.361, 11.35], [5.661, 3.87, 10.519], [1.025, 2.388, 5.497], [9.637, 4.157, 6.245], [4.038, 8.484, 5.707], [7.383, 0.137, 8.121], [5.687, 0.768, 6.312], [4.443, 7.03, 10.906], [4.045, 3.813, 10.52], [10.151, 6.093, 10.176], [10.448, 8.305, 8.787], [4.458, 1.091, 9.45], [8.174, 4.486, 10.572], [1.365, 6.654, 7.435], [8.922, 6.267, 7.866], [8.086, 7.708, 9.978], [2.29, 7.57, 9.676], [2.509, 8.99, 5.813], [7.63, 6.349, 16.327], [2.26, 10.498, 5.287], [2.459, 0.143, 11.26], [4.19, 7.248, 8.083], [8.236, 1.189, 8.989], [9.948, 6.637, 5.52], [6.011, 10.142, 7.454], [7.526, 5.428, 5.826], [3.654, 6.691, 9.54], [5.747, 3.474, 6.227], [4.166, 9.143, 12.578], [4.978, 2.168, 6.767], [8.583, 6.514, 12.239], [8.314, 1.96, 16.424], [4.911, 2.234, 8.41], [9.001, 5.64, 6.374], [6.403, 7.866, 12.204], [5.216, 6.1, 6.187], [1.629, 1.094, 7.711], [1.262, 1.237, 11.481], [0.963, 3.523, 7.874], [4.816, 7.674, 12.345], [9.383, 7.119, 9.16], [3.945, 0.096, 11.953], [3.21, 2.702, 13.054], [7.891, 7.842, 11.618], [3.492, 5.052, 9.598], [1.825, 5.579, 14.041], [3.471, 2.285, 10.176], [6.573, 4.87, 8.28], [2.074, 9.091, 7.365], [8.63, 9.184, 12.065], [5.062, 0.411, 10.799], [1.688, 2.313, 12.63], [4.061, 1.311, 13.001], [8.94, 0.245, 11.978], [6.244, 4.941, 6.673], [4.938, 7.596, 6.715], [1.471, 7.997, 8.36], [6.199, 8.6, 6.987], [1.042, 6.544, 5.836], [1.518, 5.007, 5.552], [0.704, 3.779, 6.272], [9.961, 4.349, 20.565], [2.658, 1.404, 19.815], [6.245, 6.531, 23.13], [9.745, 4.008, 22.94], [6.217, 0.799, 20.715], [7.994, 5.416, 23.422], [7.99, 9.295, 24.876], [3.909, 7.965, 20.512], [6.244, 4.007, 22.939], [7.933, 10.49, 21.326], [2.744, 6.531, 23.132], [1.318, 8.024, 20.677], [4.494, 5.417, 23.422], [0.993, 0.168, 23.408], [7.997, 6.856, 24.942], [4.684, 7.36, 16.543], [9.743, 1.288, 23.122], [1.085, 5.418, 21.29], [8.104, 5.071, 21.287], [6.556, 7.526, 18.341], [6.069, 9.259, 19.877], [4.492, 9.296, 24.88], [4.494, 6.856, 24.945], [6.967, 0.733, 18.734], [6.241, 9.259, 22.927], [4.492, 4.042, 24.892], [9.744, 6.534, 23.12], [4.492, 1.6, 24.937], [9.744, 9.262, 22.925], [6.245, 8.006, 24.513], [2.977, 1.043, 17.725], [4.544, 6.119, 18.81], [2.744, 9.257, 22.926], [6.22, 4.267, 20.809], [10.074, 8.937, 20.923], [8.148, 8.51, 14.53], [0.913, 0.047, 21.26], [0.993, 5.416, 23.421], [9.744, 8.004, 24.508], [0.995, 4.043, 24.893], [0.993, 1.6, 24.939], [4.392, 0.105, 21.349], [2.744, 8.005, 24.513], [2.743, 1.283, 23.121], [7.234, 2.572, 20.452], [2.752, 9.752, 20.549], [9.744, 2.75, 24.52], [6.244, 2.749, 24.519], [9.511, 10.209, 19.356], [2.637, 6.342, 20.187], [7.992, 4.042, 24.895], [2.52, 7.577, 18.342], [2.742, 4.007, 22.937], [4.261, 5.179, 21.271], [8.083, 9.03, 17.11], [4.492, 0.167, 23.407], [0.989, 6.855, 24.943], [6.243, 1.284, 23.124], [7.636, 2.583, 18.363], [0.41, 1.316, 19.55], [7.993, 1.6, 24.941], [2.929, 3.233, 20.93], [8.648, 7.905, 20.001], [0.81, 2.804, 20.904], [3.381, 3.083, 17.231], [0.992, 9.295, 24.879], [1.458, 4.138, 17.598], [7.994, 0.17, 23.407], [0.122, 5.039, 18.766], [6.951, 4.594, 18.919], [6.002, 5.633, 17.435], [2.744, 2.749, 24.517], [1.64, 8.79, 17.157], [4.838, 2.654, 20.757], [4.741, 2.917, 15.913], [10.303, 4.619, 12.402], [3.396, 3.158, 14.587], [0.513, 3.943, 15.68], [10.439, 8.243, 16.678], [1.149, 2.108, 17.826], [6.162, 3.43, 17.038], [8.803, 3.856, 14.306], [2.605, 4.404, 19.357], [4.334, 6.812, 13.656], [2.49, 5.543, 16.532], [3.547, 6.504, 15.387], [2.196, 10.358, 16.311], [9.443, 2.735, 19.187], [4.844, 4.994, 15.78], [7.943, 2.326, 14.655], [3.951, 9.849, 18.545], [0.032, 0.413, 12.084], [7.768, 9.222, 19.0], [2.418, 7.91, 15.49], [6.093, 2.645, 14.544], [4.783, 8.091, 18.781], [1.464, 10.042, 18.714], [8.3, 1.07, 13.234], [9.893, 6.431, 14.909], [0.183, 4.986, 14.255], [4.673, 1.191, 16.395], [8.708, 7.744, 15.928]]}, "structure_after_r2SCAN": {"cell_angstrom": [10.5, 10.5, 30.0], "elements": "O O Si O Si O O O O O Si Si O O O O O O O Si O O Si O O O O O Si O O O O Si O Si O Si O O Si O O O Si O O O Si O Si Si Si Si Si O O O O O O O O O Si Si Si Si O Si O Si Hf O O O Hf Hf O O O O O O Hf Hf O O O O O O O O O O O O O O O Hf Hf O O Hf Hf O O Hf Hf O O O Hf O O Hf Hf Hf O Hf O O O O O Hf O O Hf Hf O Hf O O O O Hf Hf O O Hf Hf Nb O W O O O O O O O O O O W O O O Nb O O Nb O O Nb O O O W O W", "tags": "000100110111100000111011001101010000010101100100101111111100111110000000112212212121222121111221222222112111122221221122112121122211211112121112111111111111111111111111111111", "positions_angstrom": [[3.497, 2.172, 6.152], [4.709, 10.22, 8.479], [0.591, 2.062, 8.514], [7.393, 2.547, 9.038], [2.102, 1.363, 6.162], [1.678, 7.81, 5.055], [0.781, 1.955, 10.103], [3.633, 3.942, 12.048], [9.574, 1.588, 8.171], [8.467, 0.724, 10.5], [6.96, 3.977, 9.585], [9.308, 5.347, 11.297], [5.647, 3.861, 10.504], [1.025, 2.388, 5.497], [9.637, 4.157, 6.245], [4.038, 8.484, 5.707], [7.383, 0.137, 8.121], [5.687, 0.768, 6.312], [4.483, 7.049, 10.854], [4.03, 3.811, 10.483], [10.159, 6.089, 10.138], [10.448, 8.305, 8.787], [4.453, 1.09, 9.443], [8.162, 4.487, 10.542], [1.365, 6.654, 7.435], [8.922, 6.267, 7.866], [8.078, 7.692, 9.961], [2.291, 7.571, 9.673], [2.509, 8.99, 5.813], [7.596, 6.377, 16.209], [2.26, 10.498, 5.287], [2.451, 0.138, 11.245], [4.19, 7.248, 8.083], [8.236, 1.189, 8.989], [9.948, 6.637, 5.52], [6.011, 10.142, 7.454], [7.526, 5.428, 5.826], [3.651, 6.691, 9.528], [5.747, 3.474, 6.227], [4.186, 9.149, 12.543], [4.978, 2.168, 6.767], [8.605, 6.499, 12.205], [8.246, 2.044, 16.294], [4.911, 2.234, 8.41], [9.001, 5.64, 6.374], [6.42, 7.864, 12.198], [5.216, 6.1, 6.187], [1.629, 1.094, 7.711], [1.246, 1.223, 11.47], [0.963, 3.523, 7.874], [4.83, 7.681, 12.3], [9.382, 7.123, 9.149], [3.937, 0.101, 11.939], [3.181, 2.716, 13.001], [7.9, 7.829, 11.601], [3.484, 5.056, 9.569], [1.789, 5.624, 13.913], [3.456, 2.283, 10.147], [6.573, 4.87, 8.28], [2.074, 9.091, 7.365], [8.66, 9.165, 12.026], [5.058, 0.431, 10.794], [1.665, 2.319, 12.592], [4.033, 1.325, 12.978], [8.934, 0.232, 11.963], [6.244, 4.941, 6.673], [4.938, 7.596, 6.715], [1.471, 7.997, 8.36], [6.199, 8.6, 6.987], [1.042, 6.544, 5.836], [1.518, 5.007, 5.552], [0.704, 3.779, 6.272], [9.852, 4.38, 20.413], [2.569, 1.446, 19.649], [6.126, 6.602, 22.955], [9.626, 4.079, 22.765], [6.108, 0.895, 20.556], [7.876, 5.486, 23.247], [7.872, 9.366, 24.7], [3.824, 8.029, 20.384], [6.126, 4.077, 22.763], [7.82, 10.563, 21.137], [2.626, 6.601, 22.956], [1.219, 8.066, 20.517], [4.375, 5.487, 23.247], [0.874, 0.239, 23.232], [7.879, 6.927, 24.767], [4.613, 7.408, 16.438], [9.625, 1.358, 22.947], [0.962, 5.468, 21.12], [7.997, 5.143, 21.129], [6.471, 7.614, 18.192], [5.941, 9.357, 19.709], [4.373, 9.366, 24.704], [4.376, 6.926, 24.77], [6.886, 0.804, 18.586], [6.123, 9.33, 22.751], [4.374, 4.113, 24.716], [9.626, 6.604, 22.945], [4.374, 1.671, 24.761], [9.626, 9.333, 22.749], [6.126, 8.076, 24.337], [2.887, 1.083, 17.565], [4.536, 6.146, 18.717], [2.626, 9.327, 22.75], [6.119, 4.371, 20.621], [9.984, 8.983, 20.765], [8.154, 8.525, 14.436], [0.813, 0.096, 21.098], [0.875, 5.487, 23.246], [9.626, 8.074, 24.332], [0.876, 4.113, 24.718], [0.875, 1.67, 24.763], [4.286, 0.188, 21.179], [2.626, 8.076, 24.338], [2.625, 1.354, 22.945], [7.122, 2.665, 20.295], [2.663, 9.801, 20.409], [9.626, 2.82, 24.345], [6.125, 2.819, 24.343], [9.433, 10.252, 19.202], [2.549, 6.398, 20.079], [7.874, 4.112, 24.719], [2.489, 7.591, 18.221], [2.624, 4.077, 22.762], [4.129, 5.25, 21.112], [8.06, 9.048, 17.009], [4.374, 0.238, 23.231], [0.871, 6.926, 24.767], [6.125, 1.354, 22.949], [7.567, 2.645, 18.227], [0.323, 1.354, 19.395], [7.875, 1.671, 24.765], [2.824, 3.284, 20.767], [8.514, 7.976, 19.896], [0.725, 2.85, 20.748], [3.311, 3.135, 17.13], [0.874, 9.365, 24.703], [1.361, 4.175, 17.472], [7.875, 0.24, 23.232], [-0.006, 5.056, 18.598], [6.952, 4.687, 18.768], [5.965, 5.709, 17.306], [2.625, 2.82, 24.341], [1.612, 8.826, 17.04], [4.74, 2.74, 20.566], [4.673, 2.975, 15.829], [10.318, 4.584, 12.302], [3.324, 3.21, 14.516], [0.485, 3.931, 15.527], [10.421, 8.225, 16.626], [1.06, 2.144, 17.667], [6.062, 3.48, 16.971], [8.762, 3.915, 14.179], [2.5, 4.478, 19.205], [4.32, 6.805, 13.573], [2.405, 5.588, 16.415], [3.476, 6.536, 15.283], [2.11, 10.396, 16.157], [9.354, 2.751, 19.068], [4.784, 5.05, 15.681], [7.884, 2.397, 14.531], [3.846, 9.866, 18.349], [0.021, 0.411, 12.089], [7.659, 9.293, 18.891], [2.375, 7.956, 15.34], [6.041, 2.752, 14.455], [4.693, 8.128, 18.649], [1.387, 10.082, 18.568], [8.249, 1.075, 13.175], [9.881, 6.457, 14.83], [0.154, 5.011, 14.145], [4.605, 1.235, 16.256], [8.692, 7.763, 15.842]]}, "run_times": ["melt and quench of 2 cells with the learned potential PET-MAD, 64 runs (174 atoms): 2,181 to 5,642 s each on 4 vCPUs (AMD EPYC, Intel Xeon).", "r²SCAN relaxation, 128 runs (174 atoms): 111 to 949 s each on 16 vCPUs (AMD EPYC, Intel Xeon).", "HSE06 single point, 4 runs (174 atoms): 442 to 530 s each on 16 vCPUs (AMD EPYC)."]}